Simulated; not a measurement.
{"formula": "MnRhPt3", "space_group": "Cmcm", "property": "altermagnetism and spin splitting", "method": {"name": "r²SCAN", "program": "dft", "known_error": "Its classing of a given order agreed with a second analysis for all 137 antiferromagnets in our tests, so it is as sure as the calculated order and structure."}, "notes": ["The values leave out spin–orbit coupling.", "The remaining notes are on the crystal's structure and ground state.", "r²SCAN can give a metal moments that are too large, or that the real one lacks, and can choose the wrong order."], "values": {"is_altermagnet": false, "largest_spin_moment_within_a_sphere_μB": 3.97}, "structure": {"cell": {"a": 3.875, "b": 19.666, "c": 3.867}, "sites": [["Mn", "4c", 0, 0.1505, 0.25], ["Rh", "4c", 0, 0.3492, 0.25], ["Pt", "4c", 0, 0.5516, 0.25], ["Pt", "4c", 0, 0.7506, 0.25], ["Pt", "4c", 0, 0.9459, 0.25]], "relaxed_in": "r²SCAN", "starting_structure": "a calculated one from the Alexandria database"}, "ground_state": {"method": "r²SCAN", "program": "dft", "energy_above_hull_meV_per_atom": 52, "magnetic_order": "antiferromagnetic"}, "notes_on_the_results": {"notes": ["In the calculated order, spins are parallel out to 3.87 Å, and opposed in all of the Mn–Mn pairs at 4.78 Å and in none at 5.47 Å. The real crystal's pattern can be another.", "It isn't an altermagnet, since an inversion takes one spin's atoms to the other's, which makes the two spins' bands the same at every k-point. None of the orders that were searched is one."]}}